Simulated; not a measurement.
{"material": "amorphous Al₆₇Si₁₇La₁₆ oxide", "nominal_atomic_percent": {"Al": 25.92, "La": 6.19, "O": 61.32, "Si": 6.58}, "how_its_cells_were_made": "The learned potential PET-MAD-S 1.6 cooled 6 melts of about 100 atoms (starting temperature 3200 to 3800 K) at 71 to 83 K/ps, with its pressure corrected to DFT's, to 45% of their starting temperature, and then to 300 K in a few ps. VASP, in r²SCAN+rVV10 without spin, then relaxed each glass's atoms and volume at 0 K. Springs kept the hot anions from pairing. So fast a quench leaves more disorder than a real glass has, and the composition may really crystallise or unmix.", "cell": "Number 4 of 6. One cell's values scatter about the glass's.", "atoms_in_the_cell": {"Al": 25, "La": 7, "O": 60, "Si": 6}, "structure": {"method": "A learned potential's quench, last relaxed in r²SCAN+rVV10 by our DFT code.", "cubic_cell_side_angstrom": 10.679, "positions_angstrom": {"Al": [[7.69, 7.35, 3.2], [3.09, 4.03, 0.96], [5.89, 3.77, 0.11], [1.18, 3.35, 8.01], [7.56, 9.02, 0.66], [0.45, 4.8, 10.49], [7.09, 10.64, 5.57], [1.6, 1.75, 0.79], [4.11, 2.72, 7.52], [4.53, 1.1, 0.96], [5.63, 9.85, 2.95], [9.93, 3.0, 2.47], [2.9, 9.19, 3.16], [1.76, 7.61, 0.68], [1.02, 5.93, 6.52], [8.03, 4.46, 1.42], [6.96, 2.89, 6.41], [9.87, 7.75, 10.09], [7.45, 1.11, 0.89], [4.04, 10.67, 5.67], [2.87, 5.06, 3.96], [9.79, 9.97, 7.51], [8.82, 9.9, 3.19], [2.2, 2.37, 5.36], [9.91, 3.85, 5.72]], "La": [[4.85, 6.52, 1.67], [3.38, 6.38, 8.77], [5.35, 2.83, 3.59], [8.41, 5.26, 8.38], [6.46, 0.28, 8.57], [1.92, 10.61, 8.85], [10.62, 6.35, 3.04]], "O": [[4.12, 10.54, 3.88], [8.26, 5.91, 2.42], [4.38, 9.81, 1.32], [9.95, 0.37, 3.76], [8.4, 1.49, 9.93], [0.82, 3.09, 6.28], [4.77, 6.74, 6.25], [7.48, 4.42, 10.39], [2.58, 2.34, 8.32], [0.07, 7.75, 0.97], [5.82, 2.02, 10.65], [2.83, 9.81, 6.63], [10.32, 0.93, 8.07], [1.65, 3.45, 0.2], [4.02, 4.46, 7.21], [0.24, 9.48, 6.31], [2.77, 7.76, 2.07], [1.55, 5.04, 7.97], [1.54, 5.72, 4.83], [4.51, 5.73, 3.97], [3.12, 3.43, 4.39], [4.83, 7.69, 10.35], [8.49, 10.32, 1.52], [0.71, 1.97, 2.36], [8.18, 10.26, 6.9], [10.12, 6.03, 9.65], [5.57, 10.25, 6.34], [6.16, 4.32, 5.71], [5.97, 0.86, 2.2], [6.62, 10.28, 10.66], [9.21, 8.19, 3.44], [5.85, 2.47, 7.75], [6.16, 4.29, 1.84], [1.78, 7.46, 6.98], [10.08, 4.43, 1.3], [6.88, 1.69, 5.18], [4.37, 4.67, 10.55], [4.71, 8.26, 3.75], [2.53, 8.7, 10.19], [2.94, 0.89, 0.11], [8.58, 3.34, 6.78], [1.94, 8.52, 4.5], [1.9, 6.02, 10.58], [8.31, 2.61, 1.83], [1.62, 0.94, 4.68], [6.14, 5.67, 8.1], [6.78, 6.96, 4.6], [4.36, 10.08, 9.19], [0.32, 1.1, 10.48], [2.67, 5.11, 2.24], [10.01, 5.52, 6.36], [10.3, 9.01, 8.92], [1.64, 10.27, 2.43], [3.79, 2.58, 1.74], [7.2, 9.92, 3.99], [9.91, 3.83, 3.99], [10.41, 3.31, 9.13], [6.66, 8.31, 2.05], [3.73, 1.71, 6.11], [8.16, 7.83, 10.29]], "Si": [[5.19, 7.04, 4.7], [4.13, 9.15, 10.49], [0.8, 0.6, 3.36], [5.37, 5.27, 6.77], [9.91, 1.7, 9.45], [1.67, 8.82, 6.04]]}}, "density": {"method": "The volume that VASP's r²SCAN+rVV10 gave after the learned potential's quench.", "known_error": "It was 4% from the measured density (root mean square) in 45 oxide glasses and dense films.", "g_per_cm3": 3.78}, "thermal_conductivity": {"method": "Calculated by the harmonic theory of Allen and Feldman, in r²SCAN+rVV10 without spin, by our plane-wave PAW DFT code. That relaxed the cell's atoms again at its volume, to 0.003 eV/Å, and found its force constants by perturbation theory, at 500 eV and Γ. They were interpolated to 4×4×4 wavevectors, with the long-ranged forces of the Born charges. A mode's diffusivity sums its couplings to the others by the heat flux, and we gave that sum's delta function a Gaussian's standard deviation of 1.4 meV, which is four spacings of the lower half of the modes. The modes have Bose–Einstein statistics, and the structure is frozen at every temperature. Anharmonicity, the long free paths of sound waves, any electrons' heat and a film's interfaces are left out.", "known_error": "It usually reads low, and it failed its check on films. For about 55 bulk oxide glasses at room temperature, it gave a median 0.8 of the measured value, and 0.65 to 1.1 for eight in ten. About a quarter of those were measured as diffusivities, which we multiplied by our own heat capacities. For 19 oxide and nitride films the median was 0.8 too, but that range was 0.5 to 1.6, and it predicted the changes between one laboratory's films no better than assuming none. In–Zn and In–Ga–Zn oxides read 0.45 to 0.75, and no oxide of Hf or Zr could be checked. Other temperatures are nearly unchecked, and the cold values can be much lower still, as Si₃N₄'s was at 100 K.", "at_300_k_w_per_m_k": 0.946, "along_x_y_and_z_at_300_k_w_per_m_k": [1.05, 0.955, 0.837], "by_temperature_w_per_m_k": {"100 K": 0.406, "150 K": 0.607, "200 K": 0.757, "250 K": 0.866, "300 K": 0.946, "400 K": 1.05, "500 K": 1.11, "600 K": 1.15}}, "dielectric_response": {"method": "Perturbation theory in r²SCAN+rVV10 by our DFT code, on a shifted 2×2×2 mesh, with the ions' part from the harmonic modes at Γ. One soft mode can dominate that part in a cell.", "known_error": "These weren't themselves checked against measurements. In 356 oxide cells both constants were a median 2% above those of a method in VASP, whose static constant erred by about 25% against measured oxides. That one was 1.6 to 1.8 times too high for five of nine films with much La or Zr, and only 0.4 to 0.6 of the four highest measured constants, those of Nb₂O₅, SrTa₂O₆, LaLuO₃ and a bismuth borate.", "electronic_dielectric_constant": 2.99, "static_dielectric_constant": 10.2, "mean_born_charges_e": {"Al": 2.72, "La": 3.97, "O": -1.91, "Si": 3.13}}, "run_times": ["r²SCAN+rVV10 relaxation, perturbation theory with a field and Allen–Feldman sums in our DFT code (98 atoms): 366 s on 16 vCPUs (AMD EPYC)."]}